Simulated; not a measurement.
{"formula": "ScAu3", "space_group": "Pmmn", "property": "surface energy and work function", "of": {"face": "(0 1 0)", "terminations": ["ScAu, with 2 Au at 1.47 Å beneath it as cut", "2 Au, with ScAu at 1.47 Å beneath it as cut"]}, "method": {"name": "r²SCAN on a slab", "program": "dft", "known_error": "In our r²SCAN tests, work functions were 0.2 eV too low on average and up to 0.7 (37 faces of 16 crystals), and five elements' mean surface energies within 21% of measurement; compounds' are untested."}, "notes": ["The surface stress is rough: in our test on one face of a metal, it went from 0.8 to 1.9 N/m with the mesh and the thickness.", "The cut breaks 24.6 Au–Au (2.88 to 2.99 Å) and 24.6 Sc–Au (2.88 to 2.98 Å) bonds per nm², for the two new faces together.", "The slab's two sides differ, so its energy and stress are their means, and any pair of numbers is in the order of the terminations.", "The slab is bare and stoichiometric. A learned potential (PET-OMat) chose its cut and starting positions, from which r²SCAN relaxed it, with its middle held. A reconstruction may have been missed, and no other thickness was tried.", "The values leave out spin–orbit coupling."], "caution": "The crystal's structure or ground state is in some doubt; see the notes after the results.", "values": {"mean_surface_energy_J_per_m2": 1.27, "work_function_eV": [3.3, 5.05], "mean_tensile_surface_stress_averaged_over_directions_N_per_m": 1.1, "outer_atoms_move_out_from_slab_middle_A": [{"Sc": -0.23, "Au": -0.04}, {"Au": -0.08}]}, "structure": {"origin_choice": 2, "cell": {"a": 4.861, "b": 5.894, "c": 5.01}, "sites": [["Sc", "2a", 0.25, 0.25, 0.1549], ["Au", "2b", 0.25, 0.75, 0.1563], ["Au", "4e", 0.25, 0.5022, 0.6618]], "relaxed_in": "r²SCAN", "starting_structure": "a calculated one from the Materials Cloud three-dimensional crystals database, as copied in the data set Massive Atomic Diversity", "slab": {"atoms": 24, "thickness_A": 17.7, "surface_cell": {"a": 4.86, "b": 5.01, "gamma": 90.0}}}, "ground_state": {"method": "r²SCAN", "program": "dft", "energy_above_hull_meV_per_atom": 10, "magnetic_order": "none"}, "notes_on_the_results": {"notes": ["Another cut of this face gives 1.2 J/m².", "Another cut of this face gives 1.27 J/m².", "The remaining notes are on the crystal's structure and ground state.", "Learned potentials relaxed some other structures of this formula and put them higher, and DFT didn't calculate them, so one may still be lower."]}, "run_times": {"this_property": ["The learned potential PET-OMat, first guess at the structure, which DFT may not use (8 atoms): 9 s on 4 vCPUs (AMD EPYC).", "The learned potential PET-OMat, screening and relaxations of candidate slabs, 3 runs (at most 112 atoms): from 22 s (1 face) to 2.2 min (13 faces) on 16 vCPUs, summing to 3.0 min.", "r²SCAN relaxation in a fixed cell, 5 runs (cell with vacuum): from 29 s (24 atoms, 56 k-points, 4 steps) to 2.7 min (48 atoms, 32 k-points, 4 steps) on 16 vCPUs, summing to 7.7 min.", "r²SCAN single point, 9 runs: from 13 s (8 atoms, 1,452 k-points) to 2.6 min (48 atoms, 72 k-points, cell with vacuum) on 16 vCPUs (AMD EPYC), summing to 7.7 min.", "Together these used 4.9 vCPU-hours.", "These runs were for 5 cuts of its faces together."]}}